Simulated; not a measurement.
{"material": "amorphous SiO₂/largely crystalline HfO₂ with an oxide layer of 50% Al and 50% P", "family": "dipole layers between amorphous silica and largely crystalline hafnia", "design": {"dopant": "P", "codopant": "Al", "share": 50}, "added_cations_1e14_per_cm2": {"Al": 3.63, "P": 3.63}, "method": "Learned potentials made this structure. NEP89 quenched the two films, and PET-MAD relaxed them, and then, with every mass set to 25 u, melted the middle of the stack at 5000 K, held it at 3200 K for 4.5 ps, cooled it to 1400 K in 9 ps and then to 100 K, and relaxed it. r²SCAN at 500 eV (PAW, Γ point, dipole correction) then relaxed it for up to 12 steps, towards 0.12 eV/Å. Atoms tagged 0 stayed where the potentials put them, and those tagged 2 moved as one body. The undoped stacks' and crystalline oxides' values were calculated beforehand in the DFT code, with the same PAW files. A threshold shift is the vacuum step of a blank, which is the same stack with a layer of HfO₂, less this stack's. In trials with P alone, no chain of bonds joined the silica to the hafnia in 3 of 16 cells. The shift of such a cell is that of two separate faces with the oxide between them, and not of a bonded gate stack.", "check_against_measurements": "This method missed its check: for six elements, differences between mean shifts were 0.32 V off, where 0.25 was allowed and predicting no change gives 0.44. That supports a large change's direction, and not its size. The other quantities are unchecked. Measured with Al alone, in other stacks: +40 mV for each 10¹⁴/cm² (Suarez-Segovia et al., IEEE Electron Device Letters), and +0.12 V for 0.56 nm of its oxide (Zheng et al., IEEE Transactions on Electron Devices, 2022). No measured shift was compared for P.", "limits": "There is no silicon channel, gate metal or fixed charge, and the layer was put at the interface by hand. The potentials have no explicit long-range electrostatics. PET-MAD's energies favour large dipoles more than r²SCAN's do, so it probably exaggerates differences between layers. The slab's free faces can set its gap. The melt's height is fixed by an assumed volume for each oxide, which the added thickness mostly repeats.", "note": "This is one small glass. Its step scatters from glass to glass by 0.6 to 1.2 V, depending on the layer, so only the mean of many is a prediction. A state's shares are as the DFT code divides it among the atoms, and another division would give other shares.", "zero_of_the_shifts": "The blank only adds HfO₂ to HfO₂, which should shift nothing, yet its vacuum step lies 0.26 ± 0.05 V from that of the stack with no layer, for an unknown cause. So the zero of these shifts is unsure by about that much, and those from the blank were mostly more negative than the measured ones. This layer's mean shift is negative from the blank and positive from the stack with no layer, so the calculation doesn't show which way it moves a threshold.", "threshold_shift_of_all_cells_V": {"mean": -0.025, "standard_error": 0.11, "cells": 124, "mean_from_the_stack_with_no_layer": 0.246}, "r2SCAN": {"vacuum_step_hafnia_less_silica_eV": -3.285, "slab_gap_eV": 2.429, "highest_filled_state_shares": {"O": 0.96, "Si": 0.03, "Hf": 0.0, "P": 0.0, "Al": 0.01}, "lowest_empty_state_shares": {"O": 0.38, "Si": 0.0, "Hf": 0.62, "P": 0.0, "Al": 0.0}, "threshold_shift_V": 1.667, "largest_force_left_eV_per_angstrom": 0.083, "dopants": {"Al": {"effective_coordination_number": 3.96, "oxygen_bond_angstrom": 1.76, "share_of_its_oxygens_on_Si": 0.5, "share_of_its_oxygens_on_Hf": 0.44}, "P": {"effective_coordination_number": 3.99, "oxygen_bond_angstrom": 1.534, "share_of_its_oxygens_on_Si": 0.12, "share_of_its_oxygens_on_Hf": 0.69}}, "Si_O_Si_bridges": 43, "oxygens_on_one_Si": 10, "O_O_bonds": 0}, "structure_from_the_learned_potentials": {"cell_angstrom": [10.5, 10.5, 29.0], "elements": "O O O O Si O Si O O O O O Si O O Si Si Si O Si Si O O O Si O Si O O Si O O O Si O O O O O Si Si O O Si O O O O O Si Si O O O O O O Si Si O Si O O O Si Si O O Si O O Si O O Hf Hf O O O O O O O O O Hf Hf O Hf O Hf Hf Hf Hf O O Hf O Hf O O O O O O O O Hf Hf O Hf Hf Hf O O O Hf O O O O O O Hf O Hf O O O O O O Hf Hf O O O Hf O O O O Hf Hf O O P O P O O O Al O Al O P O O O O P Al Al O O O O", "tags": "101100001101111010111001000011101101111100010001011101000000111001010010112112121122211212111222212212111212222211222221211211111212212111122212111111111111111111111111", "positions_angstrom": [[2.58, 8.418, 9.644], [8.443, 6.073, 7.579], [6.027, 4.972, 11.782], [1.794, 9.491, 12.201], [9.724, 2.888, 8.061], [2.887, 0.908, 7.765], [4.263, 3.494, 6.733], [10.034, 6.24, 5.569], [0.235, 9.85, 9.88], [10.399, 2.606, 13.431], [4.219, 4.968, 6.066], [9.794, 6.623, 10.076], [3.695, 1.663, 8.95], [4.662, 6.842, 10.403], [0.79, 5.917, 12.199], [7.697, 0.242, 5.59], [1.096, 2.407, 12.394], [8.454, 5.959, 5.946], [6.213, 1.121, 11.476], [2.116, 5.238, 11.582], [4.915, 6.136, 11.823], [3.634, 6.554, 7.928], [2.22, 6.694, 5.763], [0.604, 1.561, 11.144], [1.938, 1.7, 6.679], [7.77, 4.581, 5.356], [6.352, 8.117, 5.85], [4.83, 7.526, 5.706], [7.723, 5.069, 9.818], [5.638, 0.112, 10.338], [7.926, 3.16, 11.598], [3.028, 2.708, 5.977], [8.902, 8.689, 8.573], [9.02, 5.607, 9.014], [8.655, 2.882, 6.873], [9.379, 1.742, 9.159], [10.012, 8.05, 12.486], [3.489, 5.612, 12.408], [2.92, 1.121, 10.255], [7.635, 1.601, 12.006], [7.491, 9.409, 8.233], [9.236, 10.458, 5.147], [0.541, 7.594, 7.664], [9.988, 0.779, 10.316], [6.641, 9.567, 5.118], [3.904, 3.24, 8.325], [10.012, 4.357, 8.695], [6.833, 9.738, 9.656], [6.643, 8.289, 7.433], [3.288, 6.979, 9.465], [7.575, 4.707, 11.387], [6.195, 8.018, 15.272], [7.672, 0.173, 7.224], [10.164, 10.266, 13.905], [0.144, 10.117, 7.432], [0.609, 8.67, 5.263], [5.844, 3.1, 6.562], [0.024, 8.908, 8.512], [0.727, 7.261, 6.064], [7.322, 1.73, 5.038], [9.902, 6.602, 11.731], [1.893, 3.667, 11.8], [2.337, 5.767, 10.071], [1.306, 0.767, 5.506], [0.179, 10.134, 5.801], [0.575, 9.113, 13.143], [0.671, 2.4, 7.479], [8.599, 5.724, 12.194], [3.73, 6.478, 6.33], [7.495, 7.1, 5.304], [5.196, 1.068, 9.083], [7.357, 3.101, 5.944], [2.723, 0.392, 19.215], [4.692, 3.175, 17.299], [7.459, 7.154, 23.534], [0.943, 3.792, 19.712], [3.246, 3.764, 19.63], [8.606, 1.905, 23.962], [7.527, 1.937, 19.786], [8.933, 3.656, 22.149], [9.392, 1.098, 15.897], [0.085, 7.944, 17.845], [3.356, 5.401, 23.959], [0.959, 3.652, 21.956], [0.92, 8.904, 23.914], [0.869, 10.487, 19.833], [6.361, 0.345, 19.873], [8.608, 8.903, 23.962], [8.196, 3.789, 20.044], [6.207, 3.657, 21.949], [3.7, 9.159, 18.582], [3.828, 1.999, 18.623], [0.641, 7.225, 19.622], [7.459, 3.655, 23.535], [3.362, 8.908, 23.958], [6.166, 8.906, 23.903], [4.798, 8.907, 22.428], [7.305, 9.158, 19.085], [10.05, 8.905, 22.44], [3.361, 1.905, 23.958], [4.874, 1.75, 20.293], [3.678, 3.655, 22.141], [5.252, 7.833, 18.007], [3.643, 5.58, 17.892], [10.172, 8.89, 20.347], [3.682, 7.155, 22.149], [0.118, 0.236, 17.962], [4.798, 1.907, 22.428], [7.462, 0.153, 23.535], [0.917, 1.906, 23.916], [10.05, 1.906, 22.441], [2.212, 3.653, 23.539], [10.462, 2.2, 17.224], [10.1, 6.153, 15.875], [8.931, 7.158, 22.144], [6.161, 5.406, 23.906], [2.212, 7.155, 23.539], [6.208, 7.153, 21.947], [0.96, 7.158, 21.955], [4.697, 5.807, 20.149], [3.681, 0.157, 22.142], [7.239, 5.43, 19.763], [5.031, 8.902, 20.324], [2.216, 0.154, 23.54], [5.152, 0.217, 18.161], [3.849, 4.47, 16.108], [7.767, 1.482, 13.597], [0.181, 1.913, 20.344], [1.717, 2.627, 18.145], [0.914, 5.409, 23.907], [10.048, 5.247, 20.328], [8.604, 5.407, 23.958], [4.795, 5.404, 22.43], [0.056, 9.833, 16.095], [6.166, 1.908, 23.902], [5.14, 5.698, 15.14], [7.705, 7.025, 17.67], [6.36, 7.255, 19.682], [2.125, 8.515, 19.659], [8.934, 0.155, 22.149], [0.96, 0.154, 21.959], [6.209, 0.154, 21.949], [6.879, 8.707, 17.078], [10.046, 5.408, 22.434], [4.532, 9.69, 11.024], [2.648, 9.156, 16.91], [0.641, 5.157, 16.414], [8.761, 0.589, 11.355], [5.186, 7.132, 14.544], [0.745, 5.303, 17.96], [5.54, 7.104, 13.043], [3.291, 2.761, 15.111], [9.386, 1.366, 14.121], [2.167, 5.764, 19.984], [2.804, 9.864, 10.746], [1.459, 1.124, 15.698], [2.644, 1.429, 14.734], [2.23, 1.542, 13.26], [2.024, 5.333, 15.781], [3.566, 0.202, 14.812], [9.543, 3.373, 18.581], [3.498, 5.271, 19.363], [2.909, 9.085, 15.207], [9.286, 7.264, 16.934], [0.136, 3.772, 16.01], [8.791, 8.83, 16.179], [1.244, 8.711, 14.672], [3.802, 7.729, 14.678]]}, "structure_after_r2SCAN": {"cell_angstrom": [10.5, 10.5, 29.0], "elements": "O O O O Si O Si O O O O O Si O O Si Si Si O Si Si O O O Si O Si O O Si O O O Si O O O O O Si Si O O Si O O O O O Si Si O O O O O O Si Si O Si O O O Si Si O O Si O O Si O O Hf Hf O O O O O O O O O Hf Hf O Hf O Hf Hf Hf Hf O O Hf O Hf O O O O O O O O Hf Hf O Hf Hf Hf O O O Hf O O O O O O Hf O Hf O O O O O O Hf Hf O O O Hf O O O O Hf Hf O O P O P O O O Al O Al O P O O O O P Al Al O O O O", "tags": "101100001101111010111001000011101101111100010001011101000000111001010010112112121122211212111222212212111212222211222221211211111212212111122212111111111111111111111111", "positions_angstrom": [[2.686, 8.493, 9.582], [8.443, 6.073, 7.579], [6.086, 4.952, 11.776], [1.912, 9.482, 12.105], [9.724, 2.888, 8.061], [2.887, 0.908, 7.765], [4.263, 3.494, 6.733], [10.034, 6.24, 5.569], [0.238, 9.848, 9.879], [10.539, 2.618, 13.316], [4.219, 4.968, 6.066], [9.855, 6.619, 10.072], [3.726, 1.67, 8.923], [4.749, 6.851, 10.304], [0.872, 5.95, 12.222], [7.697, 0.242, 5.59], [1.192, 2.458, 12.218], [8.454, 5.959, 5.946], [6.284, 1.175, 11.456], [2.206, 5.317, 11.567], [5.025, 6.164, 11.716], [3.634, 6.554, 7.928], [2.22, 6.694, 5.763], [0.642, 1.666, 10.966], [1.938, 1.7, 6.679], [7.77, 4.581, 5.356], [6.352, 8.117, 5.85], [4.83, 7.526, 5.706], [7.76, 5.101, 9.834], [5.701, 0.15, 10.331], [8.015, 3.18, 11.625], [3.028, 2.708, 5.977], [8.903, 8.683, 8.58], [9.046, 5.623, 9.001], [8.655, 2.882, 6.873], [9.324, 1.728, 9.13], [10.095, 8.065, 12.459], [3.603, 5.685, 12.373], [2.981, 1.144, 10.25], [7.706, 1.622, 12.004], [7.491, 9.409, 8.233], [9.236, 10.458, 5.147], [0.541, 7.594, 7.664], [10.006, 0.791, 10.259], [6.641, 9.567, 5.118], [3.904, 3.24, 8.325], [10.012, 4.357, 8.695], [6.889, 9.766, 9.674], [6.643, 8.289, 7.433], [3.342, 7.035, 9.429], [7.647, 4.719, 11.394], [6.491, 8.185, 14.992], [7.672, 0.173, 7.224], [10.349, 10.306, 13.8], [0.144, 10.117, 7.432], [0.609, 8.67, 5.263], [5.844, 3.1, 6.562], [0.024, 8.908, 8.512], [0.727, 7.261, 6.064], [7.322, 1.73, 5.038], [9.975, 6.603, 11.717], [1.995, 3.738, 11.695], [2.37, 5.875, 10.075], [1.306, 0.767, 5.506], [0.179, 10.134, 5.801], [0.7, 9.117, 13.041], [0.671, 2.4, 7.479], [8.678, 5.727, 12.208], [3.73, 6.478, 6.33], [7.495, 7.1, 5.304], [5.226, 1.072, 9.065], [7.357, 3.101, 5.944], [3.291, 0.539, 18.857], [5.146, 3.258, 16.857], [8.098, 7.294, 23.19], [1.5, 3.921, 19.361], [3.832, 3.875, 19.3], [9.246, 2.045, 23.618], [8.106, 2.048, 19.478], [9.572, 3.796, 21.805], [9.686, 1.212, 15.78], [0.423, 8.13, 17.51], [3.996, 5.541, 23.616], [1.598, 3.792, 21.612], [1.559, 9.044, 23.571], [1.442, 10.608, 19.505], [6.938, 0.45, 19.517], [9.247, 9.043, 23.618], [8.748, 3.905, 19.748], [6.847, 3.797, 21.606], [4.21, 9.275, 18.26], [4.366, 2.15, 18.259], [1.139, 7.332, 19.238], [8.098, 3.795, 23.192], [4.002, 9.048, 23.615], [6.806, 9.046, 23.56], [5.438, 9.047, 22.085], [7.85, 9.286, 18.743], [10.69, 9.045, 22.096], [4.001, 2.045, 23.614], [5.454, 1.858, 19.903], [4.317, 3.795, 21.797], [5.69, 7.943, 17.69], [4.14, 5.652, 17.522], [10.741, 9.02, 20.018], [4.322, 7.295, 21.805], [0.607, 0.406, 17.726], [5.437, 2.047, 22.085], [8.101, 0.293, 23.192], [1.557, 2.046, 23.573], [10.689, 2.046, 22.097], [2.851, 3.793, 23.195], [10.949, 2.338, 16.88], [10.452, 6.319, 15.595], [9.57, 7.298, 21.8], [6.801, 5.546, 23.562], [2.851, 7.295, 23.196], [6.848, 7.293, 21.604], [1.6, 7.298, 21.611], [5.25, 5.933, 19.77], [4.321, 0.297, 21.798], [7.813, 5.543, 19.463], [5.6, 9.075, 19.989], [2.856, 0.294, 23.197], [5.806, 0.229, 17.711], [4.222, 4.555, 15.72], [7.868, 1.478, 13.6], [0.79, 2.047, 20.033], [2.26, 2.805, 17.774], [1.554, 5.549, 23.564], [10.641, 5.414, 20.009], [9.244, 5.547, 23.615], [5.435, 5.544, 22.087], [0.346, 9.914, 15.944], [6.805, 2.047, 23.559], [5.523, 5.829, 14.868], [8.025, 7.18, 17.405], [6.924, 7.363, 19.259], [2.626, 8.626, 19.29], [9.574, 0.295, 21.806], [1.6, 0.294, 21.616], [6.849, 0.294, 21.605], [7.172, 8.995, 16.756], [10.685, 5.548, 22.091], [4.619, 9.725, 11.042], [3.129, 9.279, 16.637], [1.032, 5.351, 16.101], [8.854, 0.616, 11.39], [5.488, 7.272, 14.293], [1.189, 5.537, 17.642], [5.765, 7.232, 12.783], [3.562, 2.848, 14.757], [9.531, 1.379, 13.996], [2.72, 5.881, 19.621], [2.917, 9.896, 10.685], [1.772, 1.216, 15.452], [2.908, 1.51, 14.42], [2.371, 1.576, 12.996], [2.411, 5.492, 15.45], [3.821, 0.281, 14.466], [10.13, 3.508, 18.321], [4.045, 5.383, 19.003], [3.18, 9.176, 14.917], [9.579, 7.396, 16.654], [0.525, 3.958, 15.741], [9.064, 8.959, 15.92], [1.472, 8.766, 14.548], [4.084, 7.804, 14.463]]}, "run_times": ["melt and quench of 2 cells with the learned potential PET-MAD, 64 runs (168 atoms): 2,604 to 7,128 s each on 4 vCPUs (AMD EPYC, Intel Xeon).", "r²SCAN relaxation, 127 runs (168 atoms): 114 to 1,436 s each on 16 vCPUs (AMD EPYC, Intel Xeon).", "HSE06 single point, 4 runs (168 atoms): 409 to 771 s each on 16 vCPUs (AMD EPYC, Intel Xeon)."]}